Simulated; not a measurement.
{"material": "amorphous SiO₂/largely crystalline HfO₂ with an oxide layer of 75% Sr and 25% Te", "family": "dipole layers between amorphous silica and largely crystalline hafnia", "design": {"dopant": "Te", "codopant": "Sr", "share": 75}, "added_cations_1e14_per_cm2": {"Sr": 5.44, "Te": 1.81}, "method": "Learned potentials made this structure. NEP89 quenched the two films, and PET-MAD relaxed them, and then, with every mass set to 25 u, melted the middle of the stack at 5000 K, held it at 3200 K for 4.5 ps, cooled it to 1400 K in 9 ps and then to 100 K, and relaxed it. r²SCAN at 500 eV (PAW, Γ point, dipole correction) then relaxed it for up to 12 steps, towards 0.12 eV/Å. Atoms tagged 0 stayed where the potentials put them, and those tagged 2 moved as one body. The undoped stacks' and crystalline oxides' values were calculated beforehand in the DFT code, with the same PAW files. A threshold shift is the vacuum step of a blank, which is the same stack with a layer of HfO₂, less this stack's.", "check_against_measurements": "This method missed its check: for six elements, differences between mean shifts were 0.32 V off, where 0.25 was allowed and predicting no change gives 0.44. That supports a large change's direction, and not its size. The other quantities are unchecked. Measured with Sr alone, in other stacks: the most negative of five caps of unknown dose (Kirsch et al., Applied Physics Letters, 2008), whose shifts were 0.25 to 0.6 V in size (Sivasubramani et al., VLSI Symposium 2007). No measured shift was compared for Te.", "limits": "There is no silicon channel, gate metal or fixed charge, and the layer was put at the interface by hand. The potentials have no explicit long-range electrostatics. PET-MAD's energies favour large dipoles more than r²SCAN's do, so it probably exaggerates differences between layers. The slab's free faces can set its gap. The melt's height is fixed by an assumed volume for each oxide, which the added thickness mostly repeats.", "note": "This is one small glass. Its step scatters from glass to glass by 0.6 to 1.2 V, depending on the layer, so only the mean of many is a prediction. A state's shares are as the DFT code divides it among the atoms, and another division would give other shares.", "zero_of_the_shifts": "The blank only adds HfO₂ to HfO₂, which should shift nothing, yet its vacuum step lies 0.26 ± 0.05 V from that of the stack with no layer, for an unknown cause. So the zero of these shifts is unsure by about that much, and those from the blank were mostly more negative than the measured ones.", "threshold_shift_of_all_cells_V": {"mean": -1.175, "standard_error": 0.09, "cells": 128, "mean_from_the_stack_with_no_layer": -0.911}, "r2SCAN": {"vacuum_step_hafnia_less_silica_eV": -1.448, "slab_gap_eV": 3.068, "highest_filled_state_shares": {"O": 0.94, "Si": 0.05, "Hf": 0.0, "Te": 0.0, "Sr": 0.01}, "lowest_empty_state_shares": {"O": 0.44, "Si": 0.0, "Hf": 0.11, "Te": 0.33, "Sr": 0.12}, "threshold_shift_V": -0.374, "largest_force_left_eV_per_angstrom": 0.06, "dopants": {"Sr": {"effective_coordination_number": 5.22, "oxygen_bond_angstrom": 2.486, "share_of_its_oxygens_on_Si": 0.29, "share_of_its_oxygens_on_Hf": 0.67}, "Te": {"effective_coordination_number": 3.16, "oxygen_bond_angstrom": 1.906, "share_of_its_oxygens_on_Si": 0.14, "share_of_its_oxygens_on_Hf": 0.57}}, "Si_O_Si_bridges": 45, "oxygens_on_one_Si": 6, "O_O_bonds": 0}, "structure_from_the_learned_potentials": {"cell_angstrom": [10.5, 10.5, 29.0], "elements": "O O Si O O O O O O Si Si Si Si O O Si O Si O O O Si Si O O Si O O Si O O O O Si O Si Si O O Si O O O O O O O O Si O O O Si O O O O Si Si Si Si O Si Si O O O O O Si O O Hf O O Hf O Hf Hf O O O Hf Hf O O Hf O Hf O Hf O O O Hf O Hf O O O O O Hf O O O O O O O O O O O O O O O O Hf O O Hf Hf O O O Hf O O Hf Hf O O O Hf O O Hf Hf O Hf Hf Hf Te Te O Sr Sr Sr O O Sr Sr O O Sr O O O O O", "tags": "110010010100100011101110111010101001111001101001011001010110000100111010212121212121211122222212111112212222111211112111111211222211222212212122111111111111111111", "positions_angstrom": [[1.632, 2.327, 10.274], [4.398, 8.698, 9.74], [0.344, 5.976, 6.079], [9.718, 9.804, 5.267], [2.822, 2.321, 12.728], [4.152, 6.838, 7.765], [7.251, 0.693, 5.151], [10.055, 5.142, 13.569], [0.529, 8.757, 7.386], [7.076, 0.206, 11.283], [0.458, 9.596, 8.758], [3.5, 6.407, 6.338], [4.918, 5.373, 11.744], [6.832, 5.11, 6.629], [0.654, 3.058, 7.81], [5.507, 4.121, 6.497], [6.908, 10.389, 9.664], [9.257, 8.612, 11.183], [7.402, 5.314, 8.929], [6.113, 8.684, 7.771], [0.296, 8.386, 11.804], [6.224, 4.128, 9.203], [6.943, 7.356, 12.662], [4.323, 5.068, 5.882], [7.122, 7.832, 14.181], [1.587, 9.339, 11.395], [4.006, 6.563, 11.149], [5.189, 3.599, 8.005], [0.536, 2.09, 9.095], [5.562, 2.706, 5.625], [6.251, 5.845, 12.552], [8.28, 10.356, 7.355], [7.781, 1.669, 11.615], [6.818, 10.139, 8.038], [4.544, 0.043, 5.235], [1.483, 1.956, 11.872], [3.287, 3.528, 13.709], [5.854, 0.264, 12.28], [9.643, 9.013, 9.619], [5.759, 1.071, 5.788], [3.595, 9.379, 7.386], [5.741, 8.247, 11.963], [7.146, 2.867, 9.526], [9.48, 6.137, 7.008], [4.595, 3.12, 14.642], [8.721, 3.647, 7.359], [3.735, 7.748, 5.376], [1.692, 9.303, 9.782], [0.486, 8.895, 5.752], [9.597, 2.157, 9.771], [8.306, 7.358, 11.676], [1.92, 6.02, 6.556], [4.563, 8.34, 8.19], [8.798, 4.03, 11.439], [1.916, 9.595, 5.307], [5.332, 4.446, 10.503], [0.292, 7.362, 5.182], [4.315, 8.142, 11.235], [8.35, 2.743, 10.58], [8.717, 0.44, 5.883], [3.476, 9.358, 5.757], [0.119, 4.393, 5.6], [10.071, 3.192, 6.594], [9.526, 3.791, 12.909], [9.642, 1.796, 5.882], [0.574, 0.648, 8.382], [1.323, 0.336, 11.942], [3.594, 4.485, 16.828], [3.872, 4.698, 12.767], [8.234, 5.179, 7.496], [8.39, 9.822, 11.79], [5.866, 0.78, 7.385], [6.736, 5.815, 22.322], [7.044, 3.028, 19.354], [4.987, 6.929, 22.031], [6.873, 6.917, 18.622], [6.735, 4.442, 23.794], [5.212, 4.122, 19.691], [1.489, 3.152, 23.422], [5.356, 7.963, 17.872], [3.238, 4.442, 23.793], [6.634, 0.293, 20.017], [8.488, 8.402, 23.418], [3.237, 1.191, 18.323], [1.49, 9.657, 21.835], [0.243, 2.706, 12.549], [8.53, 4.255, 19.763], [4.736, 2.52, 18.642], [3.236, 5.815, 22.319], [3.237, 9.692, 23.794], [10.237, 0.569, 22.318], [10.237, 4.445, 23.795], [3.238, 2.002, 23.849], [6.738, 7.251, 23.847], [1.433, 9.167, 19.75], [1.489, 4.406, 21.838], [10.193, 6.885, 18.15], [10.258, 5.588, 20.168], [3.3, 8.264, 19.899], [2.673, 1.721, 16.42], [5.613, 5.253, 18.017], [8.486, 4.407, 21.839], [8.488, 3.151, 23.421], [6.757, 8.247, 20.098], [10.237, 2.003, 23.846], [3.236, 7.251, 23.844], [4.987, 1.68, 22.031], [10.237, 7.254, 23.846], [8.492, 0.636, 18.258], [2.078, 4.076, 14.633], [8.445, 5.502, 18.171], [8.486, 9.656, 21.834], [10.195, 0.303, 20.172], [10.452, 0.159, 16.473], [0.198, 9.159, 14.335], [3.389, 0.354, 20.213], [8.487, 6.931, 22.03], [3.289, 5.027, 20.001], [6.738, 5.532, 20.236], [6.544, 1.338, 17.946], [1.515, 0.124, 18.4], [1.15, 5.182, 17.911], [10.389, 1.371, 18.228], [6.737, 0.566, 22.321], [9.993, 6.848, 16.19], [10.071, 3.027, 19.564], [10.236, 9.695, 23.787], [1.488, 8.402, 23.418], [4.987, 9.653, 21.837], [1.489, 1.683, 22.031], [8.48, 9.578, 19.711], [1.314, 4.283, 19.728], [4.988, 4.404, 21.836], [6.738, 2.001, 23.847], [6.738, 9.692, 23.793], [4.988, 8.399, 23.42], [1.347, 7.939, 18.134], [8.487, 1.682, 22.03], [3.237, 0.566, 22.322], [1.764, 3.48, 16.564], [1.487, 6.931, 22.029], [4.993, 9.334, 19.717], [10.236, 5.817, 22.322], [4.988, 3.15, 23.42], [5.314, 4.433, 16.093], [1.306, 10.454, 15.118], [8.509, 3.142, 13.971], [6.647, 1.747, 14.006], [5.096, 9.252, 15.714], [8.685, 9.063, 15.694], [2.994, 8.774, 12.005], [6.758, 0.392, 16.153], [0.911, 6.913, 14.123], [3.273, 6.676, 18.056], [2.674, 9.245, 15.644], [10.078, 8.267, 19.873], [8.923, 4.636, 15.778], [8.361, 8.194, 18.03], [10.387, 2.876, 16.776], [1.908, 2.724, 18.648], [6.499, 3.04, 16.536], [4.88, 0.016, 17.982]]}, "structure_after_r2SCAN": {"cell_angstrom": [10.5, 10.5, 29.0], "elements": "O O Si O O O O O O Si Si Si Si O O Si O Si O O O Si Si O O Si O O Si O O O O Si O Si Si O O Si O O O O O O O O Si O O O Si O O O O Si Si Si Si O Si Si O O O O O Si O O Hf O O Hf O Hf Hf O O O Hf Hf O O Hf O Hf O Hf O O O Hf O Hf O O O O O Hf O O O O O O O O O O O O O O O O Hf O O Hf Hf O O O Hf O O Hf Hf O O O Hf O O Hf Hf O Hf Hf Hf Te Te O Sr Sr Sr O O Sr Sr O O Sr O O O O O", "tags": "110010010100100011101110111010101001111001101001011001010110000100111010212121212121211122222212111112212222111211112111111211222211222212212122111111111111111111", "positions_angstrom": [[1.786, 2.254, 10.181], [4.458, 8.658, 9.759], [0.344, 5.976, 6.079], [9.718, 9.804, 5.267], [3.117, 2.217, 12.516], [4.152, 6.838, 7.765], [7.251, 0.693, 5.151], [10.428, 5.03, 13.428], [0.529, 8.757, 7.386], [7.11, 0.188, 11.246], [0.458, 9.596, 8.758], [3.5, 6.407, 6.338], [5.026, 5.284, 11.714], [6.832, 5.11, 6.629], [0.654, 3.058, 7.81], [5.507, 4.121, 6.497], [6.925, 10.373, 9.649], [9.258, 8.605, 11.092], [7.398, 5.294, 8.932], [6.113, 8.684, 7.771], [0.253, 8.384, 11.734], [6.26, 4.068, 9.191], [7.054, 7.263, 12.555], [4.323, 5.068, 5.882], [7.46, 7.665, 14.051], [1.602, 9.249, 11.388], [4.128, 6.463, 11.08], [5.189, 3.599, 8.005], [0.606, 2.079, 9.083], [5.562, 2.706, 5.625], [6.384, 5.754, 12.463], [8.28, 10.356, 7.355], [7.831, 1.646, 11.568], [6.818, 10.139, 8.038], [4.544, 0.043, 5.235], [1.703, 1.872, 11.775], [3.699, 3.283, 13.587], [5.929, 0.202, 12.277], [9.61, 9.045, 9.549], [5.759, 1.071, 5.788], [3.595, 9.379, 7.386], [5.735, 8.158, 12.083], [7.236, 2.834, 9.468], [9.48, 6.137, 7.008], [5.124, 2.884, 14.316], [8.721, 3.647, 7.359], [3.735, 7.748, 5.376], [1.69, 9.254, 9.765], [0.486, 8.895, 5.752], [9.694, 2.13, 9.803], [8.278, 7.336, 11.434], [1.92, 6.02, 6.556], [4.563, 8.34, 8.19], [8.921, 4.0, 11.4], [1.916, 9.595, 5.307], [5.382, 4.283, 10.523], [0.292, 7.362, 5.182], [4.366, 8.054, 11.236], [8.421, 2.724, 10.549], [8.717, 0.44, 5.883], [3.476, 9.358, 5.757], [0.119, 4.393, 5.6], [10.071, 3.192, 6.594], [9.764, 3.731, 12.793], [9.642, 1.796, 5.882], [0.574, 0.648, 8.382], [1.464, 0.267, 11.93], [4.344, 4.044, 16.632], [3.988, 4.693, 12.82], [8.234, 5.179, 7.496], [8.419, 9.8, 11.78], [5.866, 0.78, 7.385], [7.582, 5.181, 22.206], [7.915, 2.483, 19.087], [5.834, 6.294, 21.914], [7.703, 6.348, 18.502], [7.581, 3.808, 23.678], [6.031, 3.593, 19.551], [2.335, 2.517, 23.306], [6.183, 7.416, 17.797], [4.084, 3.808, 23.676], [7.465, -0.3, 19.909], [9.334, 7.768, 23.301], [4.066, 0.625, 18.23], [2.336, 9.023, 21.719], [0.471, 2.64, 12.44], [9.374, 3.677, 19.636], [5.54, 1.928, 18.688], [4.082, 5.181, 22.203], [4.083, 9.058, 23.678], [11.084, -0.066, 22.202], [11.083, 3.811, 23.678], [4.084, 1.367, 23.732], [7.584, 6.617, 23.73], [2.282, 8.603, 19.633], [2.335, 3.772, 21.722], [11.025, 6.349, 18.039], [11.083, 4.997, 20.069], [4.137, 7.664, 19.792], [3.594, 1.209, 16.33], [6.41, 4.712, 17.862], [9.332, 3.772, 21.723], [9.334, 2.517, 23.305], [7.603, 7.646, 20.0], [11.084, 1.369, 23.73], [4.083, 6.617, 23.728], [5.834, 1.046, 21.915], [11.084, 6.62, 23.729], [9.316, 0.047, 18.171], [2.521, 3.651, 14.648], [9.293, 4.942, 18.051], [9.332, 9.022, 21.718], [11.05, -0.306, 20.061], [11.268, -0.46, 16.342], [1.024, 8.608, 14.16], [4.189, -0.281, 20.101], [9.333, 6.297, 21.914], [4.127, 4.474, 19.882], [7.596, 4.934, 20.112], [7.356, 0.768, 17.876], [2.352, -0.449, 18.263], [1.942, 4.608, 17.81], [11.197, 0.758, 18.12], [7.583, -0.068, 22.205], [10.828, 6.344, 16.086], [10.91, 2.442, 19.442], [11.083, 9.06, 23.671], [2.335, 7.767, 23.302], [5.833, 9.019, 21.72], [2.335, 1.049, 21.915], [9.312, 8.975, 19.594], [2.141, 3.718, 19.623], [5.834, 3.77, 21.72], [7.584, 1.367, 23.731], [7.584, 9.058, 23.676], [5.834, 7.765, 23.304], [2.185, 7.384, 18.031], [9.333, 1.048, 21.914], [4.083, -0.068, 22.206], [2.582, 2.906, 16.53], [2.333, 6.297, 21.913], [5.82, 8.733, 19.604], [11.083, 5.183, 22.206], [5.834, 2.516, 23.304], [6.045, 3.954, 15.886], [2.132, 9.833, 15.009], [8.802, 3.065, 13.907], [7.207, 1.318, 14.023], [5.852, 8.768, 15.636], [9.456, 8.508, 15.511], [2.994, 8.601, 11.962], [7.609, -0.127, 16.084], [1.74, 6.334, 14.002], [4.097, 6.14, 17.911], [3.426, 8.571, 15.54], [10.911, 7.682, 19.758], [9.868, 4.1, 15.742], [9.18, 7.631, 17.903], [11.214, 2.254, 16.693], [2.758, 2.156, 18.577], [6.943, 2.404, 16.357], [5.702, -0.546, 17.886]]}, "run_times": ["melt and quench of 2 cells with the learned potential PET-MAD, 64 runs (162 atoms): 2,706 to 5,179 s each on 4 vCPUs (AMD EPYC, Intel Xeon).", "r²SCAN relaxation, 128 runs (162 atoms): 121 to 1,333 s each on 16 vCPUs (AMD EPYC, Intel Xeon).", "HSE06 single point, 4 runs (162 atoms): 609 to 1,243 s each on 16 vCPUs (AMD EPYC, Intel Xeon)."]}